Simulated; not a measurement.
{"formula": "SrTiO3", "space_group": "P4mm", "property": "vacancy", "of": {"defect": "Ti vacancy", "charge": 0}, "method": {"name": "r²SCAN supercell, relaxed in a fixed cell", "program": "dft", "known_error": "In 25 pure metals the vacancy's energy was 0.3 eV from the measured one on average and up to 1.1 eV off, and five vacancies other than O's in compounds with a gap were 0.2 to 1.1 eV too low; no alloy or metallic compound was checked, and of magnetic compounds only two oxides, whose O vacancies were 0.3 and 0.9 eV too high."}, "notes": ["Those differ slightly, which adds to the error of any difference between the runs, and can by itself fail a check.", "It is in a supercell of 80 atoms that repeats every 11.0 Å.", "In the compound the chemical potential of Ti is at most its element's, and wherever it is lower, the vacancy costs less by as much.", "Only the neutral defect was calculated, though in a crystal with a gap a charged one may cost less.", "The remaining notes are on the crystal's structure and ground state.", "The gap in r²SCAN is typically 20 to 30% too narrow, by our tests."], "caution": "Some of these results are doubtful; see the notes after them.", "values": {"formation_energy_with_its_atom_put_in_its_element_eV": 14.4, "the_same_with_no_atom_moved_eV": 17.66, "element_as": "ω-Ti (space group P6/mmm, lower in r²SCAN than its usual form)", "change_of_net_moment_muB": 2.0}, "structure": {"cell": {"a": 3.904, "c": 3.922}, "sites": [["Sr", "1a", 0, 0, 0], ["Ti", "1b", 0.5, 0.5, 0.4965], ["O", "1b", 0.5, 0.5, 0.0161], ["O", "2c", 0.5, 0, 0.516]], "relaxed_in": "r²SCAN", "starting_structure": "a calculated one from the Open Quantum Materials Database"}, "ground_state": {"method": "r²SCAN", "program": "dft", "energy_above_hull_meV_per_atom": 0, "magnetic_order": "none"}, "notes_on_the_results": {"notes": ["Relaxing moves the nearest atoms: 6 O by between 0.82 Å inwards and 0.20 Å outwards. The distances that shorten by 0.4 Å or more, to under 3.6 Å, are 1 O–O from 2.77 to 1.24 Å, 1 O–O from 3.90 to 3.10 Å, 1 O–O from 3.90 to 3.39 Å and 1 O–O from 3.92 to 3.50 Å.", "The crystal's gap in r²SCAN is 2.28 eV, and the vacancy leaves 2.0 empty states in it, about 0.6 eV above the valence band.", "Many real oxides, nitrides and halides trap a hole on one or two anions beside a cation's vacancy, and a functional without exact exchange tends to spread it. So such a vacancy's empty levels may lie much deeper in the gap, and nothing here shows that it is a shallow acceptor.", "The vacancy is set against the supercell relaxed without it, which lies 0.02 eV under the undistorted crystal. One Ti lies 7.8 Å away, about as far as the supercell reaches, yet its bond to one O, which is 5.9 Å from the defect, goes from 2.00 to 2.12 Å. So the distortion may be that of the defect and its copies together, and a lone one's may differ. A learned potential (PET-OMat) gave DFT its first guess. It finds the crystal itself ready to distort, as DFT does, so it didn't look for other minima, and one may be lower. Six further starting structures for DFT had a new bond or two between the vacancy's anions. One of those gave the lowest form. Its lead over the other forms may include the crystal's own gain. Also relaxed: the same site from a starting structure with bonded anions, 1.24 eV higher (its largest move is O's 1.28 Å, its shortest new contact is O–O at 1.46 Å and its highest filled level lies about 0.9 eV above the valence band); the same site from its first guess, 1.44 eV higher (its largest move is Sr's 0.21 Å); the same site from a starting structure with bonded anions, 1.94 eV higher (its largest move is O's 1.35 Å and its shortest new contact is O–O at 1.20 Å); the same site from a starting structure with bonded anions, 2.17 eV higher."]}, "run_times": {"this_property": ["The learned potential PET-OMat, relaxations of a supercell with a vacancy (79 atoms, 1 defect position): 84 s on 16 vCPUs (AMD EPYC).", "r²SCAN relaxation in a fixed cell, 13 runs (2×2×2 k-mesh): from 24 s (79 atoms, 5 steps) to 4.8 min (79 atoms, spin-polarised, 11 steps) on 16 vCPUs, summing to 22 min.", "r²SCAN single point, 21 runs: from 29 s to 7.5 min (both of those: 79 atoms, 2×2×2 k-mesh, spin-polarised) on 16 vCPUs, summing to 34 min.", "r²SCAN single point, 2 runs (5 atoms): 5 s (128 k-points) and 6 s (256 k-points) on 4 vCPUs (AMD EPYC).", "r²SCAN single point, 5 runs (79 atoms, 2×2×2 k-mesh, spin-polarised): 1.8 to 2.4 min each on 16 vCPUs (Intel Xeon), summing to 10 min.", "Together these used 18 vCPU-hours.", "Its runs, timed or not, include those on the perfect crystal, but not any shared ones behind its element's energy."]}}